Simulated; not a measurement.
{"formula": "LiCr3Cl8", "space_group": "R-3m", "property": "relaxed structure and formation energy", "method": {"name": "r²SCAN+U+rVV10 (U = 1 eV on Cr)", "program": "dft", "known_error": "On oxides and halides with a U in our tests, it missed measured formation enthalpies by 0.03 eV per atom and volumes by 2% on average. Its competing phases and elements may have used any of our builds. Put on one zero, their energies agreed within 0.13 meV per atom in nine of ten, but about one magnetic run in fifty ended in another state."}, "notes": ["A learned potential took the relaxation's first steps, and DFT finished it. No distortion of lower symmetry was looked for, except any that an order of spins or orbitals brings, so the crystal may be unstable against one.", "The hull is built from a list of measured and predicted phases of these elements, in the same method. Most of those were relaxed by a learned potential and then loosely by DFT, which in a few left the potential's cell as it was.", "The energies of the metals with a U, and of O₂, F₂ and Cl₂, each have a shift that is fitted to measured formation enthalpies.", "The states at the Fermi level are averaged over about 0.1 eV.", "A label such as Cl1 counts that element's sites, in the structure's order.", "The formation energy is relative to bcc Li, Cr's fitted energy and Cl₂'s fitted energy.", "r²SCAN+U+rVV10 can choose the wrong magnetic order, or give one to a crystal that really has none."], "caution": "Some of these results are doubtful; see the notes after them.", "structure": {"cell": {"a": 7.146, "c": 17.271}, "sites": [["Li", "3a", 0, 0, 0], ["Cr", "9e", 0.5, 0, 0], ["Cl", "6c", 0, 0, 0.2462], ["Cl", "18h", 0.1596, 0.8404, 0.591]], "relaxed_in": "r²SCAN+U+rVV10 (U = 1 eV on Cr)", "before_relaxation": {"source": "a calculated one from the Alexandria database", "space_group": "R-3m", "cell": {"a": 7.225, "c": 19.057}, "sites": [["Li", "3a", 0, 0, 0], ["Cr", "9e", 0.5, 0, 0], ["Cl", "6c", 0, 0, 0.2544], ["Cl", "18h", 0.1578, 0.8422, 0.5988]]}}, "values": {"formation_energy_eV_per_atom": -1.47, "energy_above_hull_meV_per_atom": 25, "band_gap_eV": 0.0, "states_at_fermi_level_per_eV_per_atom": 0.76, "unenhanced_sommerfeld_coefficient_mJ_per_K2_per_mol_of_atoms": 1.79, "density_g_per_cm3": 2.91, "volume_Å3_per_atom": 21.21, "magnetic_order": "ferromagnetic", "kind_of_order_is_decided_in_this_method": false, "net_moment_μB_per_formula_unit": 11.0, "dimensions_of_bonding": 2, "is_polar": false, "nearest_neighbours_Å": {"Cr–Cl": 2.41, "Li–Cl": 2.52}, "neighbours": {"Li": "6 Cl at 2.52 Å [LiCl₆ octahedron, angles 85 to 95°]", "Cr": "6 Cl (4 at 2.41 and 2 at 2.55 Å) [CrCl₆ octahedron]", "Cl1": "3 Cr at 2.55 Å", "Cl2": "2 Cr at 2.41 Å and 1 Li at 2.52 Å"}, "shortest_distances_of_other_pairs_Å": {"Li–Cr": 3.57, "Cr–Cr": 3.57}, "lowest_mixture_of_other_formulas": [{"formula": "CrCl2", "space_group": "Cmc2_1", "share_of_atoms": 0.5, "formation_energy_eV_per_atom": -1.348, "structure_is_by_analogy": true}, {"formula": "CrCl3", "space_group": "R-3", "share_of_atoms": 0.333, "formation_energy_eV_per_atom": -1.428, "structure_is_from": "the Materials Project"}, {"formula": "LiCl", "space_group": "Fm-3m", "share_of_atoms": 0.167, "formation_energy_eV_per_atom": -2.07, "structure_is_from": "the Materials Project"}], "energy_above_that_mixture_meV_per_atom": 25}, "notes_on_the_results": {"notes": ["Through its 6 Cl, Li shares edges with 6 Cr. Through its 6 Cl, Cr shares edges with 2 Li and 4 Cr.", "The strongest bonds, judged by their lengths, form layers, and the shortest contact between those is Cl–Cl at 3.65 Å.", "The CrCl₂ in the mixture lies 2 meV per atom below a measured form, which is in space group Pnnm (COD 2310476).", "Another structure of this formula, one from Alexandria in space group C2/m, lies 5 meV per atom below the crystal, which counts as a tie, and has nearly the same volume.", "The magnetic order is undecided, since the lowest states are too close to rank with confidence.", "Occupations of the d shells' natural orbitals, out of 1 for each spin, with U = 1 eV on Cr: Cr, majority 0.99 × 3, 0.77, 0.32 and minority 0.19, 0.14, 0.06, 0.04 × 2.", "The electrons with a U may settle in several states, and this is the lowest that a search found in this cell.", "Its Fermi level lies about 0.3 eV below a gap of about 0.5 eV, with 1 hole between them for every 12 atoms.", "The crystal comes out as a metal with its U, which suits insulators: a U favours moments, and an order of charges or orbitals that would open a gap can be missed."]}, "run_times": {"relaxation_and_ground_state": ["The learned potential PET-OMat, first guess at the structure, which DFT may not use (12 atoms): 10 s on 4 vCPUs (Intel Xeon).", "r²SCAN+U+rVV10 single point, 7 runs (12 atoms, spin-polarised): from 6 s (3×3×3 k-mesh, light settings) to 25 s (5×5×5 k-mesh, light settings) on 4 vCPUs, summing to 1.8 min.", "r²SCAN+U+rVV10 single point, 11 runs (spin-polarised, light settings): from 6 s (12 atoms, 5×5×5 k-mesh) to 25 s (24 atoms, 64 k-points) on 16 vCPUs, summing to 2.5 min.", "r²SCAN+U+rVV10 search for the lowest filling of the orbitals, 2 runs (12 atoms, 2×2×2 k-mesh, spin-polarised, light settings): 10 to 15 s each on 4 vCPUs (AMD EPYC).", "r²SCAN+U+rVV10 relaxation, 5 runs (spin-polarised): from 12 s (12 atoms, 196 k-points, 2 steps) to 43 s (12 atoms, 7×7×7 k-mesh, 2 steps) on 16 vCPUs, summing to 2.1 min.", "r²SCAN+U+rVV10 single point with band energies, 2 runs (12 atoms, 484 k-points, spin-polarised): 14 s (bands at 14 k-points) and 24 s (bands at 111 k-points) on 16 vCPUs (AMD EPYC).", "Together these used 93 vCPU-minutes."]}}